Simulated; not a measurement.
{"formula": "La2FePdSi4", "space_group": "Amm2", "property": "magnetic ground state among collinear orders", "method": {"name": "r²SCAN", "program": "dft", "known_error": "On metals of V to Ni other than oxides and halides in our tests, it told rightly whether a magnet has a net moment or is an antiferromagnet in 82 of 96, made strong magnets' net moments 14% too large on average, and gave moments to 13 of 22 that have no magnetic order. Its competing phases and elements may have used any of our builds. Put on one zero, their energies agreed within 0.13 meV per atom in nine of ten, but about one magnetic run in fifty ended in another state."}, "notes": ["The moments are spins alone, and a site's is that within a sphere whose radius is about 0.4 of its atom's shortest bond.", "r²SCAN puts the magnetic metals Cr, Fe and Co too low in energy beside many of their compounds, so one that has been made can seem unstable, most of all where that element is among its competing phases.", "Plain r²SCAN's moments in the antiferromagnetic metals that we tested were about right where the measured ones are large, but 1 to 2 μB too high where those are about 2 μB or less. Plain r²SCAN also gives moments, small or large, to many metals that have no magnetic order."], "caution": "Some of these results are doubtful; see the notes after them.", "structure": {"cell": {"a": 4.173, "b": 4.305, "c": 17.028}, "sites": [["La", "2a", 0, 0, 0], ["La", "2b", 0.5, 0, 0.2064], ["Fe", "2a", 0, 0, 0.3519], ["Pd", "2b", 0.5, 0, 0.8536], ["Si", "2a", 0, 0, 0.6382], ["Si", "2a", 0, 0, 0.7828], ["Si", "2b", 0.5, 0, 0.4216], ["Si", "2b", 0.5, 0, 0.5658]], "relaxed_in": "r²SCAN", "starting_structure": "a calculated one from the Open Quantum Materials Database"}, "values": {"magnetic_order": "antiferromagnetic", "kind_of_order_is_decided_in_this_method": true, "net_moment_μB_per_formula_unit": 0.0, "site_moments_μB": {"Fe": [2.4, -2.4]}, "list_of_orders": [{"order": "the ground state's order (spins opposed in all of the Fe–Fe pairs at 4.16 Å, all at 4.31 Å and half at 8.81 Å)", "energy_meV_per_magnetic_atom": -31}, {"order": "parallel spins", "energy_meV_per_magnetic_atom": 0}, {"order": "spins opposed in none of the Fe–Fe pairs at 4.16 Å, all at 4.31 Å and half at 8.81 Å", "energy_meV_per_magnetic_atom": 0.2}, {"order": "spins opposed in none of the Fe–Fe pairs at 4.16 Å, none at 4.31 Å and all at 8.81 Å", "energy_meV_per_magnetic_atom": 7.7}]}, "ground_state": {"method": "r²SCAN", "program": "dft", "energy_above_hull_meV_per_atom": 70}, "notes_on_the_results": {"notes": ["By their coarse meshes of k-points, the list's energies can be several meV off.", "Spins are opposed in all of the Fe–Fe pairs at 4.17 Å and in all at 4.31 Å. The spins form alternating (111) layers, 3.0 Å apart.", "This is the lowest state found from seven collinear starts. The list's distances and energies, per Fe, are from rougher runs with fewer k-points, on the structure relaxed from parallel spins. With the two compared states relaxed and with the full k-points, this state lies 33 meV per Fe below parallel spins. The list leaves out further states, from +11.9 up."]}}